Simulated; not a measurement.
{"formula": "Ca2YbTe3", "space_group": "P-3m1", "property": "band gap", "method": {"name": "HSE06, without phonons or spin–orbit coupling, but for the values that name the coupling", "program": "dft", "known_error": "In our tests on two compounds of divalent ytterbium, HSE06's gap without spin–orbit coupling was 0.3 and 0.85 eV narrower than the measured one."}, "notes": ["The change that spin–orbit coupling makes to the gap is from HSE06 made self-consistent with it.", "HSE06 puts ytterbium's filled 4f levels too high, so a gap that starts from them is too narrow, and far too narrow with the coupling.", "The remaining notes are on the crystal's structure and ground state.", "r²SCAN binds trivalent Yb too weakly, by about 0.6 eV for each Yb atom beyond its usual error, and divalent YbCl₂ by 0.4, in our tests against measurement."], "caution": "The crystal's structure or ground state is in some doubt; see the notes after the results.", "structure": {"cell": {"a": 4.46, "c": 10.938}, "sites": [["Ca", "2d", "1/3", "2/3", 0.3325], ["Yb", "1a", 0, 0, 0], ["Te", "1b", 0, 0, 0.5], ["Te", "2d", "1/3", "2/3", 0.8365]], "relaxed_in": "r²SCAN+rVV10", "starting_structure": "a calculated one from the Open Quantum Materials Database"}, "values": {"band_gap_eV": 1.53, "gap_type": "indirect", "valence_top_at": "Γ", "conduction_bottom_at": "M", "least_direct_gap_eV": 1.76, "least_direct_gap_at": "M", "band_gap_with_spin_orbit_eV": 1.08, "least_direct_gap_with_spin_orbit_eV": 1.16}, "ground_state": {"method": "r²SCAN+rVV10", "program": "dft", "energy_above_hull_meV_per_atom": 4, "band_gap_eV": 0.0, "band_gap_with_spin_orbit_eV": 0.0, "magnetic_order": "none"}, "notes_on_the_results": {"notes": ["The structure was relaxed as a metal's, since r²SCAN+rVV10 leaves it no gap.", "The remaining notes are on the crystal's structure and ground state.", "r²SCAN puts ytterbium's filled 4f states too high, which often closes a gap. In that functional the crystal's electrons nearly fill whole bands, so the real one may well be a semiconductor.", "Spin–orbit coupling takes the ground state's density of states at the Fermi level from 0.28 to 3.64 per eV per atom. So large a change may come from a sharp peak, and is then unreliable."]}, "run_times": {"this_property": ["HSE06 single point (6 atoms, 72 k-points): 33 s on 16 vCPUs (Intel Xeon).", "HSE06+SOC single point (6 atoms, 72 k-points): 3.5 min on 16 vCPUs (Intel Xeon).", "Together these used 65 vCPU-minutes."]}}